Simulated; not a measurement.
{"formula": "NaV2O5", "space_group": "Pmmn", "property": "electronic permittivity and Born charges", "method": {"name": "HSE06 perturbation theory, with the ions held, on the structure from r²SCAN+U (U = 1 eV on V), in its magnetic order and averaged over that order's domains", "program": "dft", "known_error": "In our tests of HSE06 on 15 magnetic insulators, beside four in which it gave no value or didn't finish, the electronic permittivity was typically 6% from the measured one, and no crystal's mean error was much over 10%, except in two compounds of Eu, whose values were 20 and 51% too high."}, "notes": ["The indices and the reflectance, at normal incidence, hold well below the gap and above the vibrations, and the polarisability is by Clausius and Mossotti's relation. A single permittivity is a mean over directions, and the single index and the reflectance follow from the mean electronic permittivity. The principal indices are listed lowest first, and the birefringence is their spread.", "Tensors have x along a and y in the plane of a and b, and a Born tensor is that of the atom at its site's listed position, with a row for each direction of the field. An element's sites are numbered in the structure's order.", "The remaining notes are on the crystal's structure and ground state.", "r²SCAN+U can choose the wrong magnetic order, or give one to a crystal that really has none.", "A U can give moments to a compound with one d electron that really has none, as it does the metal SrVO₃, and VO₂, whose ions really pair."], "caution": "Some of these results are doubtful; see the notes after them.", "values": {"electronic_permittivity": 19.3, "refractive_index": 4.4, "principal_refractive_indices": [1.814, 2.019, 7.114], "birefringence": 5.299, "reflectance_below_the_gap": 0.396, "electronic_polarisability_Å3_per_formula_unit": 20.0, "electronic_permittivity_tensor": [[4.07, 0, 0], [0, 50.6, 0], [0, 0, 3.29]], "born_charges_e": [{"site": "Na", "mean": -0.34, "tensor": [[1.09, 0, 0], [0, -3.52, 0], [0, 0, 1.4]]}, {"site": "V", "mean": -3.32, "tensor": [[4.33, 0, 0], [0, -17.41, -12.46], [0, -0.05, 3.11]]}, {"site": "O1", "mean": 19.85, "tensor": [[-0.87, 0, 0], [0, 61.46, 0], [0, 0, -1.03]]}, {"site": "O2", "mean": -6.36, "tensor": [[-3.73, 0, 0], [0, -14.46, -12.98], [0, -0.29, -0.87]]}, {"site": "O3", "mean": -0.08, "tensor": [[-0.7, 0, 0], [0, 2.91, -13.02], [0, 0.15, -2.43]]}]}, "measured": ["The measured electronic permittivity is 4.9, along a, at room temperature, by infrared reflectivity, on a single crystal (Popova et al., arXiv:cond-mat/9807369, 1998). In this crystal's measurements the axes have been renamed where needed, so that they should be the calculated cell's. The papers may name them otherwise.", "The measured electronic permittivity is 3.9, along c, at room temperature, by infrared reflectivity, on a single crystal (Popova et al., arXiv:cond-mat/9807369, 1998). In this crystal's measurements the axes have been renamed where needed, so that they should be the calculated cell's. The papers may name them otherwise.", "Measured: electronic permittivity 4.9 (single crystal, along a, 300 K, oscillator fit to infrared reflectivity).", "Measured: electronic permittivity 7.7 (single crystal, along b, 300 K, oscillator fit to infrared reflectivity)."], "structure": {"origin_choice": 2, "cell": {"a": 3.591, "b": 11.263, "c": 4.814}, "sites": [["Na", "2a", 0.25, 0.25, 0.1385], ["V", "4e", 0.25, 0.5989, 0.3915], ["O", "2b", 0.25, 0.75, 0.519], ["O", "4e", 0.25, 0.0721, 0.4863], ["O", "4e", 0.25, 0.6162, 0.0596]], "relaxed_in": "r²SCAN+U (U = 1 eV on V)", "starting_structure": "a measured one from the Crystallography Open Database"}, "ground_state": {"method": "r²SCAN+U", "program": "dft", "energy_above_hull_meV_per_atom": 0, "magnetic_order": "antiferromagnetic"}, "notes_on_the_results": {"notes": ["For one entry of the Born tensor of the site O1, r²SCAN+U gives 7.38 e and HSE06 gives 61.46 e. So large a difference is rare in our runs, and either calculation's Born charges may be far off, as may any figure that rests on them.", "Where the gap without exact exchange is narrow or closed, as it is here, HSE06's electronic permittivity can be far off.", "In HSE06, a Born charge on O is over +5 e in one direction, as in very few of our runs. So the electrons may be near an instability, and these values far off.", "The structure's stability wasn't tested in HSE06. In r²SCAN+U a vibration at Γ is imaginary, at 213i cm⁻¹."]}, "run_times": {"this_property": ["HSE06 single point (32 atoms, 18 k-points, spin-polarised): 38 s on 16 vCPUs (AMD EPYC).", "HSE06 DFPT permittivity and Born charges with their ground state (32 atoms, 18 k-points, further k-points of its own for the field's response, spin-polarised): 12 min on 32 vCPUs (AMD EPYC).", "Together these used 6.8 vCPU-hours."]}}